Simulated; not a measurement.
{"formula": "Nb2V5Mo5", "space_group": "C2/m", "property": "magnetic ground state among collinear orders", "method": {"name": "r²SCAN", "program": "dft", "known_error": "On metals of V to Ni other than oxides and halides in our tests, it told rightly whether a magnet has a net moment or is an antiferromagnet in 82 of 96, made strong magnets' net moments 14% too large on average, and gave moments to 13 of 22 that have no magnetic order. Its competing phases and elements may have used any of our builds. Put on one zero, their energies agreed within 0.13 meV per atom in nine of ten, but about one magnetic run in fifty ended in another state."}, "notes": ["The moments are spins alone, and a site's is that within a sphere whose radius is about 0.4 of its atom's shortest bond.", "A label such as V1 counts that element's sites, in the structure's order.", "Moments that are too large can reverse the polarisation's sign, as they do in iron.", "In our tests r²SCAN made most magnetic metals' net moments too large, a few by over half. A weak moment can be several times too large, and even a large one may not be real."], "caution": "Some of these results are doubtful; see the notes after them.", "structure": {"cell": {"a": 13.206, "b": 4.337, "c": 7.667, "beta": 124.93}, "sites": [["Nb", "4i", 0.3344, 0, 0.6705], ["V", "2a", 0, 0, 0], ["V", "4i", 0.0766, 0, 0.4178], ["V", "4i", 0.1682, 0, 0.8392], ["Mo", "2d", 0, 0.5, 0.5], ["Mo", "4i", 0.2501, 0, 0.2474], ["Mo", "4i", 0.4163, 0, 0.0862]], "relaxed_in": "r²SCAN", "starting_structure": "a calculated one from the Alexandria database"}, "values": {"magnetic_order": "ferromagnetic", "kind_of_order_is_decided_in_this_method": false, "net_moment_μB_per_formula_unit": 1.05, "magnetisation_T": 0.068, "site_moments_μB": {"V1": 0.15, "V2": 0.4, "V3": 0.12, "Mo1": -0.1, "Mo2": -0.04, "Mo3": -0.05}, "spin_polarisation_at_fermi_level_percent": -15, "list_of_orders": [{"order": "parallel spins (0.4 μB on only 2/3 of the V)", "energy_meV_per_magnetic_atom": 0}, {"order": "spins opposed in all of the V2–V2 pairs at 4.54 Å and all at 5.52 Å (0.3 μB on only 2/3 of the V)", "energy_meV_per_magnetic_atom": 1.4}, {"order": "spins opposed in all of the V2–V2 pairs at 4.54 Å and none at 5.52 Å (0.2 μB on only 2/3 of the V)", "energy_meV_per_magnetic_atom": 6.0}, {"order": "no moments", "energy_meV_per_magnetic_atom": 6.5}]}, "ground_state": {"method": "r²SCAN", "program": "dft", "energy_above_hull_meV_per_atom": 41}, "notes_on_the_results": {"notes": ["By their coarse meshes of k-points, the list's energies can be several meV off.", "The polarisation is averaged over about 0.1 eV, and is negative since it favours the minority spin.", "The magnetic order is undecided, since the lowest states are too close to rank with confidence. One of them has opposed spins and no net moment, and the values are for another. DFT often gives a metal weak moments that the real one lacks, so this one's may not be real.", "This is the lowest state found from 14 collinear starts. The list's distances and energies, per magnetic atom, are from rougher runs with fewer k-points, on the structure relaxed from parallel spins. With the two compared states relaxed and with the full k-points, the best other state lies 3.6 meV per magnetic atom higher. The atoms that count as magnetic here are 2/5 of the V."]}}